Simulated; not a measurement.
{"formula": "Ge2S3Br2", "space_group": "P-1", "property": "spin–orbit splittings at the band edges", "method": {"name": "r²SCAN with spin–orbit coupling", "program": "dft", "known_error": "In our tests on 11 semiconductors with no atom heavier than tellurium, r²SCAN's split-off energies were typically 5% under the measured ones (in Carrier and Wei, arXiv:cond-mat/0403409), while its gaps are usually too narrow, and its spin splittings have had only one test against measurement (Sakano et al., arXiv:1205.3005)."}, "notes": ["The bands, and so the gap, were made self-consistent with spin–orbit coupling, with no atom moved.", "The crystal has an inversion, which with time reversal keeps every level twofold, so no band's spins are split.", "Coordinates of k are in the reciprocal axes of the conventional cell.", "The remaining notes are on the crystal's structure and ground state.", "In a crystal of molecules, the gap in r²SCAN+rVV10 was typically 35 to 45% narrower than by G₀W₀ in our tests."], "structure": {"cell": {"a": 8.632, "b": 9.919, "c": 10.024, "alpha": 86.18, "beta": 64.34, "gamma": 90.13}, "sites": [["Ge", "2i", 0.1511, 0.3055, 0.1535], ["Ge", "2i", 0.1298, 0.7761, 0.4852], ["Ge", "2i", 0.2006, 0.5047, 0.6764], ["Ge", "2i", 0.2482, 0.824, 0.7629], ["S", "2i", 0.02, 0.1698, 0.0631], ["S", "2i", 0.0728, 0.5184, 0.1573], ["S", "2i", 0.1502, 0.2231, 0.3657], ["S", "2i", 0.234, 0.5707, 0.449], ["S", "2i", 0.2856, 0.9194, 0.5438], ["S", "2i", 0.3627, 0.6226, 0.7533], ["Br", "2i", 0.1583, 0.8596, 0.257], ["Br", "2i", 0.301, 0.2907, 0.6597], ["Br", "2i", 0.4013, 0.9646, 0.8381], ["Br", "2i", 0.4336, 0.3131, -0.016]], "relaxed_in": "r²SCAN+rVV10", "starting_structure": "a calculated one from the Materials Project"}, "values": {"r²SCAN_gap_without_the_coupling_eV": 2.83, "r²SCAN_gap_with_the_coupling_eV": 2.83, "valence_top_at": "near k = (0.37, 0.06, 0.31)", "conduction_bottom_at": "Γ", "valence_spin_splitting_meV": 0, "valence_spin_splitting_coefficient_α_eV_Å": 0, "conduction_spin_splitting_meV": 0, "conduction_spin_splitting_coefficient_α_eV_Å": 0}, "ground_state": {"method": "r²SCAN+rVV10", "program": "dft", "energy_above_hull_meV_per_atom": 0, "magnetic_order": "none"}, "notes_on_the_results": {"notes": ["Without the coupling, neither edge is a threefold level that lies clear of the other bands, so no split-off energy is given.", "The remaining notes are on the crystal's structure and ground state.", "An estimate puts this formula's other structure higher. It rests on a stored DFT result in the DFT code's r²SCAN+D4, shifted by a fit to the scale of the DFT code's r²SCAN+rVV10. Only the shift depends on a structure that a learned potential relaxed."]}, "run_times": {"this_property": ["r²SCAN single point, 2 runs (28 atoms): 15 s (18 k-points) and 25 s (60 k-points) on 16 vCPUs (Intel Xeon).", "r²SCAN single point with band energies, 2 runs (28 atoms, 18 k-points): 20 s (bands at 30 k-points) and 30 s (bands at 69 k-points) on 16 vCPUs (Intel Xeon).", "r²SCAN+SOC single point with band energies (28 atoms, 18 k-points, with a search for the band edges over many further k-points): 43 s on 16 vCPUs (Intel Xeon).", "Together these used 35 vCPU-minutes."]}}